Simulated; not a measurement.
{"formula": "RbPbMoF6", "space_group": "Imma", "property": "relaxed structure and formation energy", "method": {"name": "r²SCAN+U (U = 2.7 eV on Mo)", "program": "dft", "known_error": "On oxides and halides with a U in our tests, it missed measured formation enthalpies by 0.03 eV per atom and volumes by 1% on average. Its competing phases and elements may have used any of our builds. Put on one zero, their energies agreed within 0.13 meV per atom in nine of ten, but about one magnetic run in fifty ended in another state."}, "notes": ["The values with spin–orbit coupling rest on a further run, with no atom moved and the spins started along c. All the others leave it out. In our tests on four compounds of Pb, formation energies lay 0.12 eV per atom below measured enthalpies on average without the coupling, and 0.03 below with it.", "The hull is built from a list of measured and predicted phases of these elements, in the same method. Most of those were relaxed by a learned potential and then loosely by DFT, which in a few left the potential's cell as it was.", "The energies of the metals with a U, and of O₂, F₂ and Cl₂, each have a shift that is fitted to measured formation enthalpies.", "In our tests on fluorides of Cr and Co, the method favoured the metal's higher valence by about 0.2 eV per metal atom, which bears on the energy above the hull.", "A label such as F1 counts that element's sites, in the structure's order.", "The formation energy is relative to bcc Rb, fcc Pb, Mo's fitted energy and F₂'s fitted energy.", "Our list of phases has no other structure of this formula, so none was compared.", "The gap in r²SCAN+U may be too narrow, but a U on Mo or W can also open a gap in a crystal that is really a metal.", "r²SCAN+U can choose the wrong magnetic order, or give one to a crystal that really has none."], "caution": "Some of these results are doubtful; see the notes after them.", "values": {"formation_energy_eV_per_atom": -2.77, "energy_above_hull_meV_per_atom": 31, "band_gap_eV": 3.14, "gap_is_direct": false, "least_direct_gap_eV": 3.2, "density_g_per_cm3": 5.05, "volume_Å3_per_atom": 18.35, "magnetic_order": "ferromagnetic", "kind_of_order_is_decided_in_this_method": false, "net_moment_μB_per_formula_unit": 3.0, "formation_energy_with_spin_orbit_eV_per_atom": -2.727, "band_gap_with_spin_orbit_eV": 2.9, "dimensions_of_bonding": 3, "is_polar": false, "nearest_neighbours_Å": {"Mo–F": 2.05, "Pb–F": 2.4, "Rb–F": 3.04}, "neighbours": {"Rb": "9 F (1 at 3.04, 4 at 3.06 and 4 at 3.15 Å)", "Pb": "8 F (2 at 2.40, 4 at 2.59 and 2 at 2.75 Å)", "Mo": "6 F (4 at 2.05 and 2 at 2.08 Å) [MoF₆ octahedron, angles 81 to 99°]", "F1": "2 Mo at 2.08 Å (135° apart) and 2 Pb at 2.75 Å", "F2": "2 Pb at 2.40 Å (113° apart) and 1 Rb at 3.04 Å", "F3": "1 Mo at 2.05 Å, 1 Pb at 2.59 Å (Mo–F–Pb 113°) and 2 Rb at 3.06 and 3.15 Å"}, "shortest_distances_of_other_pairs_Å": {"Mo–Mo": 3.83, "Pb–Mo": 3.86, "Pb–Pb": 4.0}, "lowest_mixture_of_other_formulas": [{"formula": "Rb2MoF5", "space_group": "Pnma", "share_of_atoms": 0.444, "formation_energy_eV_per_atom": -2.977, "structure_is_from": "Alexandria"}, {"formula": "PbF2", "space_group": "Fm-3m", "share_of_atoms": 0.333, "formation_energy_eV_per_atom": -2.571, "structure_is_from": "the Materials Project"}, {"formula": "MoF3", "space_group": "R-3c", "share_of_atoms": 0.222, "formation_energy_eV_per_atom": -2.795, "structure_is_from": "the Materials Project"}], "energy_above_that_mixture_meV_per_atom": 31}, "structure": {"cell": {"a": 7.669, "b": 7.992, "c": 10.776}, "sites": [["Rb", "4e", 0, 0.25, 0.5943], ["Pb", "4a", 0, 0, 0], ["Mo", "4c", 0.25, 0.25, 0.25], ["F", "4e", 0, 0.25, 0.1755], ["F", "4e", 0, 0.25, 0.8762], ["F", "16j", 0.2148, 0.071, 0.3833]], "relaxed_in": "r²SCAN+U (U = 2.7 eV on Mo)", "before_relaxation": {"source": "a calculated one from the Alexandria database", "space_group": "Imma", "cell": {"a": 7.894, "b": 8.054, "c": 11.035}, "sites": [["Rb", "4e", 0, 0.25, 0.6013], ["Pb", "4a", 0, 0, 0], ["Mo", "4c", 0.25, 0.25, 0.25], ["F", "4e", 0, 0.25, 0.1816], ["F", "4e", 0, 0.25, 0.8783], ["F", "16j", 0.2196, 0.0683, 0.3828]]}}, "notes_on_the_results": {"notes": ["DFT reaches this structure both by itself and after a learned potential has taken the relaxation's first steps. No distortion of lower symmetry was looked for, except any that an order of spins or orbitals brings, so the crystal may be unstable against one.", "Another state ties with parallel spins, which are shown by convention.", "Through its 8 F, Pb shares edges with 2 Pb and 4 Mo. Through its 6 F, Mo shares edges with 4 Pb, and corners with 2 Mo (Mo–F–Mo 135°). That count leaves out Rb.", "The magnetic order is undecided, since the lowest states are too close to rank with confidence.", "The gap depends on the order: in r²SCAN+U and on the same k-points, another state, with opposed spins and no net moment, has a gap that is 0.11 eV wider.", "Occupations of the d shells' natural orbitals, out of 1 for each spin, with U = 2.7 eV on Mo: Mo, majority 0.99, 0.98 × 2, 0.25, 0.21 and minority 0.22, 0.19, 0.11, 0.08 × 2.", "The band gap is indirect, from Γ to the zone-boundary point k = (0, 0, 1). Both edges of the gap belong to the majority spin. The least direct gap within one spin lies at the zone-boundary point k = (0, 0, 1). Here k is in the reciprocal axes of the conventional cell."]}, "run_times": {"relaxation_and_ground_state": ["The learned potential PET-MAD, first guess at the structure, which DFT may not use (18 atoms): 13 s on 4 vCPUs (Intel Xeon).", "r²SCAN+U single point, 11 runs: from 9 s (18 atoms, 3×3×3 k-mesh, light settings) to 35 s (36 atoms, 12 k-points, spin-polarised, light settings) on 4 vCPUs (Intel Xeon), summing to 3.9 min.", "r²SCAN+U single point, 7 runs (spin-polarised): from 6 s (36 atoms, 16 k-points, light settings) to 78 s (36 atoms, 64 k-points) on 16 vCPUs, summing to 2.9 min.", "r²SCAN+U relaxation, 3 runs (18 atoms, spin-polarised): from 5 s (3×3×3 k-mesh, 2 steps) to 27 s (32 k-points, 8 steps) on 16 vCPUs, summing to 49 s.", "r²SCAN+U single point with band energies, 2 runs (18 atoms, 128 k-points, spin-polarised): 21 s (bands at 8 k-points) and 32 s (bands at 54 k-points) on 16 vCPUs (Intel Xeon).", "r²SCAN+U single point with band energies (18 atoms, 3×3×3 k-mesh, bands at 12 k-points, spin-polarised): 26 s on 4 vCPUs (Intel Xeon).", "r²SCAN+U+SOC single point with band energies, 2 runs (18 atoms, 3×3×3 k-mesh): 10 s (with a search for the band edges over many further k-points) and 11 s (bands at 12 k-points) on 16 vCPUs (AMD EPYC).", "Together these used 97 vCPU-minutes."]}}